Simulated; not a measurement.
{"film": "amorphous In–Zn oxide (In:Zn = 1:5)", "defect": "an oxygen vacancy", "method": "Plane-wave PAW DFT in VASP 6.6.1, with the potentials In_d, Ga_d_GW, Zn, O and H, at 450 eV, in a periodic amorphous cell of about 72 metal atoms, made self-consistent at the one k-point (¼, ¼, ¼). Each run begins with a rough one in PBEsol, which in a charged cell gives a BRMIX warning, as it starts from neutral atoms. Every run is a single point at a structure that r²SCAN relaxed in our DFT code, in a cell that a learned potential had quenched. A defect's structure is a minimum from a search about one site. It needn't be the lowest there, nor its charge the stable one. The cell has one defect for about 100 O, and a uniform background cancels any charge. Its O are matched to the perfect film's by the least movement, which also names any vacant site, and a distance from the defect is from the nearest of that site and its H. r²SCAN and LAK are meta-GGAs, and HSE06 is a screened hybrid. A shift is a core electron's binding energy, as XPS sees it, less its element's mean in the perfect cell. An initial-state shift has no hole, and is that of the depth of r²SCAN's 1s level, for the metals too. A shift with the hole comes from the cost in total energy of taking an electron from one atom's O 1s, In 3d, Ga 2p or Zn 2p shell and out of the cell, while the valence electrons relax, without spin, and the atoms and the other core electrons are held. That cost less the 1s level's depth is set against its mean over eight O, or two atoms of that metal, drawn at random from the perfect cell, and the difference is added to the initial-state shift. A defect's cell is aligned with the perfect one on the levels of the half of the atoms that lie furthest from the defect. The atoms described are any hydroxyl's O, the nearest metal to any H on metal and, where electrons are trapped, the nearby metal or pair of metals whose spheres gain most s electrons in r²SCAN. Beside an H, those must also match the metals that hold the electrons in our DFT code. If that leaves no O or no metal, the most changed one is added, which is that within 4 Å whose 1s level the defect moves most, up or down. In, Ga and Zn count as bonded to O within 2.65, 2.35 and 2.5 Å, and to H within 2.45, 2.2 and 2.25, and H to O within 1.3.", "film's_making": "The film is modelled by 6 cubic, periodic and stoichiometric cells of 150 atoms, with no surface and no hydrogen of their own. A learned potential cooled each from a melt, at 30 K/ps from 1,900 to 700 K, at no pressure. Most compositions were cooled more slowly, but those like this one then tend to crystallise. 2 more of this film's cells were dropped for beginning to crystallise. r²SCAN relaxed the cells to zero pressure, though a cube keeps a shear stress of about 1 GPa, and aged them: it put a vacancy (neutral, and +2) or a proton at each O, or a hydride beside each metal atom, relaxed, undid that and relaxed again, and kept any form that was over 0.04 eV lower with no O–O or metal–metal bond. A wider search can still find lower ones. A sputtered or ALD film isn't made so, and its structure may differ.", "known_errors": "An initial-state shift can have the wrong sign beside a defect: in our first 450 or so defects, r²SCAN's hole added 0.4 to 1.0 eV at a hydroxyl, and took 0.3 to 1.0 eV from a metal with trapped electrons, 0.2 ± 0.1 from a hydride's metal and 0.1 ± 0.2 from an O beside a vacancy. Beside a charged defect that was alone, with no free carriers, the shifts would be roughly 0.2 eV higher for each positive charge and lower for each negative one, which can be 100% of them, and that isn't added. The few drawn atoms leave the zero of the shifts with a hole unsure by about 0.04 eV, or 8% of a shift of 0.5 eV. In five defects' cells, a cutoff of 600 eV or four k-points moved r²SCAN's shifts by at most 0.01 eV, or 2% of their mean size. Between gases, such shifts were within about 5% of those of PySCF with all electrons, though each metal had only two or three gases. No larger cell was tried, and no second code has repeated a film.", "lab_check": "Against hydroxyls' measured O 1s shifts in eight crystalline hydroxides and oxyhydroxides, r²SCAN's were 14% (0.16 eV) off on average, mostly too small, which passes our bar of 25%. LAK's and HSE06's were 12% off. In amorphous InGaZnO₄, ZnGa₂O₄ and ZnAl₂O₄, seven separations of O 1s from a metal's line, less the same in that metal's own oxide, were 92% (0.23 eV) off in r²SCAN, which misses that bar, though the sources themselves scatter by 0.1 to 0.3 eV. The shifts of metal–metal bonds in GaSe and InSe had the right sign and were 33% too small, but are too few for a test. No shift at a vacancy or a hydride was checked.", "series": "XPS shifts: oxygen vacancies in amorphous In–Zn oxide (In:Zn = 1:5)", "cell": {"name": "cell 4, site 113", "atoms_with_no_defect": "In12 Zn60 O78", "side_Å": 12.29, "film's_density_g/cm³": 5.92}, "charge": "0", "metals_about_the_vacant_site_in_the_perfect_film": "Zn4", "atoms_within_4_Å_of_the_defect_or_described_below,_by_their_numbers_in_this_cell,_xyz_in_Å": "the vacant site: 0.00 0.00 0.00; Zn 34: 1.31 0.64 0.55; Zn 46: 0.28 -0.11 -1.67; Zn 70: -1.14 1.39 -0.40; Zn 39: -2.01 -1.15 0.94; O 112: -2.56 -0.01 -0.50; O 124: 1.15 0.72 2.51; O 100: -0.67 -2.57 1.05; O 137: -0.80 -1.62 -2.31; O 73: -1.49 -0.03 2.54; In 2: 0.25 -1.25 2.70; O 108: 2.96 -0.51 0.30; O 128: -0.98 1.81 -2.28; O 130: 1.58 2.67 0.05; O 102: -1.43 2.71 0.95; O 145: 1.77 0.52 -2.69; Zn 63: -0.49 -3.16 -1.14; Zn 31: 2.39 1.98 -1.57; In 10: -0.70 2.03 2.87; Zn 40: 2.69 -2.29 -0.86; Zn 69: -2.77 -1.27 -2.04", "about_this_form": ["In r²SCAN this form's highest filled level lies over the conduction edge or within 0.3 eV of it, so in a larger cell the band may take its electrons."], "atoms": [{"line": "O 1s of atom 112", "is": "the most changed O within 4 Å", "neighbours_(and_how_many_O_each_metal_has)": "Zn at 1.90 Å (4 O), Zn at 1.92 Å (4 O), Zn at 2.00 Å (3 O), Zn at 2.00 Å (4 O)", "from_the_defect_Å": 2.61, "in_the_perfect_film": "Zn at 1.88 Å (4 O), Zn at 1.94 Å (5 O), Zn at 1.98 Å (4 O), Zn at 2.01 Å (4 O)", "moved_from_there_Å": 0.19, "initial-state_shift_in_r²SCAN_eV": 0.15, "of_which_the_change_from_the_perfect_film_eV": 0.33, "shift_with_the_hole_eV": {"r²SCAN": 0.16, "LAK": 0.14, "HSE06": 0.13}}, {"line": "Zn 2p of atom 46", "is": "a metal with a share of the trapped electrons", "neighbours": "O at 1.91, 1.96 and 2.37 Å; nearest metal Zn at 2.43 Å", "from_the_defect_Å": 1.7, "in_the_perfect_film": "O at 1.89, 1.94, 1.94 and 2.24 Å; nearest metal Zn at 2.64 Å", "moved_from_there_Å": 0.27, "s_electrons_gained_in_r²SCAN": 0.07, "initial-state_shift_in_r²SCAN_eV": 0.9, "of_which_the_change_from_the_perfect_film_eV": 0.86, "shift_with_the_hole_eV": {"r²SCAN": 0.14, "LAK": 0.08, "HSE06": 0.08}}, {"line": "Zn 2p of atom 34", "is": "a metal with a share of the trapped electrons", "neighbours": "O at 1.97, 2.03 and 2.10 Å; nearest metal Zn at 2.56 Å", "from_the_defect_Å": 1.56, "in_the_perfect_film": "O at 1.93, 1.94, 1.97 and 2.01 Å; nearest metal Zn at 2.73 Å", "moved_from_there_Å": 0.38, "s_electrons_gained_in_r²SCAN": 0.07, "initial-state_shift_in_r²SCAN_eV": 0.83, "of_which_the_change_from_the_perfect_film_eV": 1.03, "shift_with_the_hole_eV": {"r²SCAN": 0.06, "LAK": 0.0, "HSE06": -0.01}}], "other_atoms_within_4_Å": {"columns": "the atom (and its neighbours), its distance from the defect in Å, its initial-state shift in r²SCAN, and the change in that from the perfect film, in eV", "rows": ["Zn 70 (3 O, was 4 O) 1.84 0.50 0.61", "Zn 39 (4 O, was 5 O) 2.50 0.37 0.36", "O 124 (In2Zn2) 2.85 0.05 0.10", "O 100 (In2Zn2) 2.86 0.80 0.23", "O 137 (Zn4) 2.93 0.43 0.10", "O 73 (In2Zn2) 2.95 0.08 0.12", "In 2 (5 O) 2.98 0.32 0.01", "O 108 (Zn4) 3.02 0.07 0.00", "O 128 (Zn4) 3.07 -0.46 -0.11", "O 130 (Zn4) 3.10 0.22 -0.06", "O 102 (InZn3) 3.21 0.24 0.00", "O 145 (InZn3) 3.26 -0.15 -0.12", "Zn 63 (4 O) 3.40 0.31 0.09", "Zn 31 (4 O) 3.48 0.09 -0.04", "In 10 (6 O) 3.59 -0.25 0.03", "Zn 40 (4 O) 3.64 0.20 -0.01", "Zn 69 (4 O) 3.67 -0.04 0.12"]}, "initial-state_shifts_in_r²SCAN_of_the_cell's_77_O": {"mean_change_from_the_perfect_film_of_the_10_within_4_Å_eV": 0.06, "greatest_eV": {"here": 0.8, "at_the_same_sites_in_the_perfect_film": 0.67}, "number_over_+0.8_eV": {"here": 0, "at_the_same_sites_in_the_perfect_film": 0}}, "mean_seconds_for_one_hole_on_16_vCPUs,_with_the_last_two_starting_from_r²SCAN's_orbitals": {"the start in PBEsol": 215, "r²SCAN": 240, "LAK": 429, "HSE06": 1742}, "run_times": ["r²SCAN ground state, with core levels and field gradients, in VASP, 2 runs (149 to 150 atoms): 481 to 502 s each on 16 vCPUs (AMD EPYC, Intel Xeon).", "single points with a core hole in r²SCAN, then LAK, then HSE06, in VASP, 3 runs (149 atoms): 2,012 to 3,587 s each on 16 vCPUs (AMD EPYC, Intel Xeon).", "LAK ground state, with core levels and field gradients, in VASP (149 atoms): 402 s on 16 vCPUs (AMD EPYC).", "HSE06 ground state, with core levels and field gradients, in VASP (149 atoms): 2,143 s on 16 vCPUs (AMD EPYC)."]}